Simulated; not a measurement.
{"formula": "Mn3Co", "space_group": "P4/mmm", "property": "plasma frequency and Fermi velocity", "method": {"name": "r²SCAN", "program": "The DFT code and BoltzTraP2 26.3.1", "known_error": "In our tests on 28 metals, its plasma frequencies missed the measured ones by 13% in the median and were mostly too high, most of all in the magnets Fe and FeSn, at 1.7 and 2.6 times the measured."}, "notes": ["BoltzTraP2 interpolated the bands from 354 irreducible k-points. The sums over the Fermi surface are at 300 K, without spin–orbit coupling. The plasma frequency is Drude's, unscreened. All electrons are taken to have one mean free path λ, which isn't calculated. Correlations that make electrons heavier are left out.", "These are the figures of the magnetic order that is given, and can change much with that order.", "The remaining notes are on the crystal's structure and ground state.", "r²SCAN puts the magnetic metals Cr, Fe and Co too low in energy beside many of their compounds, so one that has been made can seem unstable, most of all where that element is among its competing phases.", "r²SCAN can give a metal moments that are too large, or that the real one lacks, and can choose the wrong order.", "r²SCAN's large moments on Mn made several metals' volumes over 5% too large in our tests."], "caution": "The crystal's structure or ground state is in some doubt; see the notes after the results.", "values": {"plasma_frequency_eV": 4.43, "rms_fermi_velocity_1e5_m_per_s": 5.1, "resistivity_times_mean_free_path_1e-16_ohm_m2": 13.1, "lowest_plasma_frequency_eV": 3.87, "highest_plasma_frequency_eV": 4.69, "resistivity_times_mean_free_path_along_best_axis_1e-16_ohm_m2": 11.9, "resistivity_times_mean_free_path_along_worst_axis_1e-16_ohm_m2": 16.4, "spin_polarisation_of_current_percent": 24}, "structure": {"cell": {"a": 3.004, "c": 5.797}, "sites": [["Mn", "1a", 0, 0, 0], ["Mn", "2h", 0.5, 0.5, 0.2652], ["Co", "1b", 0, 0, 0.5]], "relaxed_in": "r²SCAN", "starting_structure": "a guess, made by putting other elements into another crystal's structure, and relaxing or resizing it with learned potentials"}, "ground_state": {"method": "r²SCAN", "program": "dft", "energy_above_hull_meV_per_atom": 5, "magnetic_order": "ferrimagnetic"}, "notes_on_the_results": {"notes": ["The plasma frequency is 4.69 eV in the ab plane and 3.87 along c, with a root mean square of 4.43.", "The resistivity times λ is 11.9 × 10⁻¹⁶ Ω m² in the ab plane and 16.4 along c, with a harmonic mean of 13.1.", "The mean plasma frequency is 3.49 eV for the majority spin and 2.74 eV for the minority spin, which add in squares. In these sums the two spins have 0.24 and 0.14 states per eV and atom, with root-mean-square velocities of 5.07 and 5.16 × 10⁵ m/s. With one relaxation time, the current's spin polarisation is 24%, in favour of the majority spin.", "The remaining notes are on the crystal's structure and ground state.", "The crystal's relaxation moved far from the starting structure.", "The crystal's relaxation began in space group Pmmm with 4 atoms in the primitive cell, and ended within 0.03 Å of the higher symmetry of space group P4/mmm."]}, "run_times": {"this_property": ["r²SCAN single point with band energies (4 atoms, 3,872 k-points, bands at 140 k-points, spin-polarised): 27 s on 4 vCPUs (AMD EPYC).", "r²SCAN single point with band energies, 2 runs (4 atoms, 3,872 k-points, spin-polarised): 13 s (bands at 354 k-points) and 13 s (bands at 320 k-points) on 16 vCPUs (AMD EPYC).", "BoltzTraP2, band interpolation and Boltzmann transport, 2 runs (4 atoms, 7 bands): 10 s (140 irreducible k-points) and 16 s (354 irreducible k-points) on 4 vCPUs (AMD EPYC).", "Together these used 10 vCPU-minutes."]}}